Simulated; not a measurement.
{"formula": "RbAg2ThCl8", "space_group": "P-1", "property": "relaxed structure and formation energy", "method": {"name": "r²SCAN+rVV10", "program": "our DFT code", "known_error": "On compounds with a large volume per atom in our tests, it missed measured formation enthalpies by 0.06 eV per atom and volumes by 1.7% on average. Its competing phases and elements may have used any of our builds. Put on one zero, their energies agreed within 0.13 meV per atom in nine of ten, but about one magnetic run in fifty ended in another state."}, "notes": ["The values with spin–orbit coupling rest on a further run, with no atom moved and the spins started along c. All the others leave it out. In our tests on ThN and ThTe, the coupling raised the formation energy by 0.01 eV per atom in our DFT code, but by 0.06 and 0.03 in VASP.", "The hull is built from a list of measured and predicted phases of these elements, in the same method. Most of those were relaxed by a learned potential and then loosely by DFT, which in a few left the potential's cell as it was.", "In our tests the cohesive energies of 22 transition metals missed by 0.4 eV per atom on average, and a compound carries its elements' errors in proportion.", "In our tests the cohesive energies of Th to Cm missed by up to 1 eV per atom.", "A label such as Cl1 counts that element's sites, in the structure's order.", "The formation energy is relative to bcc Rb, fcc Ag, fcc Th and Cl₂ molecules.", "Our list of phases has no other structure of this formula, so none was compared.", "Thorium has no stable isotope, so this crystal is radioactive.", "Its gap is called direct or indirect in the zone of the magnetic cell, which is twice as large as the crystal's primitive cell and folds its bands.", "r²SCAN+rVV10 can choose the wrong magnetic order, or give one to a crystal that really has none."], "caution": "Some of these results are doubtful; see the notes after them.", "structure": {"cell": {"a": 6.403, "b": 6.258, "c": 9.183, "alpha": 99.34, "beta": 108.57, "gamma": 90.71}, "sites": [["Rb", "1a", 0, 0, 0], ["Ag", "2i", 0.4755, 0.3899, 0.8044], ["Th", "1b", 0, 0, 0.5], ["Cl", "2i", 0.2117, 0.489, 0.9571], ["Cl", "2i", 0.2387, 0.3724, 0.525], ["Cl", "2i", 0.2347, 0.8192, 0.3244], ["Cl", "2i", 0.3095, 0.9306, 0.7648]], "relaxed_in": "r²SCAN+rVV10", "before_relaxation": {"source": "a calculated one from the Alexandria database", "space_group": "P-1", "cell": {"a": 6.549, "b": 6.858, "c": 9.426, "alpha": 101.54, "beta": 106.73, "gamma": 91.19}, "sites": [["Rb", "1a", 0, 0, 0], ["Ag", "2i", 0.4721, 0.386, 0.8108], ["Th", "1b", 0, 0, 0.5], ["Cl", "2i", 0.2145, 0.4904, 0.9692], ["Cl", "2i", 0.227, 0.3574, 0.5473], ["Cl", "2i", 0.2383, 0.8417, 0.3245], ["Cl", "2i", 0.2813, 0.9329, 0.7538]]}}, "values": {"formation_energy_eV_per_atom": -1.656, "energy_above_hull_meV_per_atom": 105, "cohesive_energy_eV_per_atom": 3.66, "band_gap_eV": 0.17, "gap_is_direct": false, "least_direct_gap_eV": 0.18, "density_g_per_cm3": 3.95, "volume_Å3_per_atom": 28.62, "magnetic_order": "antiferromagnetic", "kind_of_order_is_decided_in_this_method": true, "net_moment_μB_per_formula_unit": 0.0, "formation_energy_with_spin_orbit_eV_per_atom": -1.656, "band_gap_with_spin_orbit_eV": 0.16, "dimensions_of_bonding": 3, "is_polar": false, "nearest_neighbours_Å": {"Ag–Cl": 2.45, "Th–Cl": 2.67, "Rb–Cl": 3.27}, "neighbours": {"Rb": "8 Cl at 3.27 to 3.50 Å", "Ag": "5 Cl at 2.45 to 2.98 Å", "Th": "6 Cl (2 at 2.67 and 4 at 2.71 Å) [ThCl₆ octahedron, angles 85 to 95°]", "Cl1": "2 Ag at 2.45 and 2.54 Å (90° apart) and 2 Rb at 3.46 and 3.50 Å", "Cl2": "1 Ag at 2.51 Å and 1 Th at 2.71 Å", "Cl3 and Cl4": "1 Th at 2.67 to 2.71 Å, 1 Ag at 2.74 to 2.98 Å and 1 Rb at 3.27 to 3.35 Å"}, "shortest_distances_of_other_pairs_Å": {"Ag–Ag": 3.54, "Ag–Th": 3.9}, "lowest_mixture_of_other_formulas": [{"formula": "ThCl4", "space_group": "I4_1/a", "share_of_atoms": 0.312, "formation_energy_eV_per_atom": -2.589, "structure_is_from": "the Materials Project"}, {"formula": "Ag3Cl4", "space_group": "P-1", "share_of_atoms": 0.292, "formation_energy_eV_per_atom": -0.66, "structure_is_by_analogy": true}, {"formula": "RbAgCl3", "space_group": "Pm-3m", "share_of_atoms": 0.208, "formation_energy_eV_per_atom": -1.366, "structure_is_from": "the Materials Project"}, {"formula": "Rb2ThCl6", "space_group": "C2/c", "share_of_atoms": 0.188, "formation_energy_eV_per_atom": -2.536, "structure_is_by_analogy": true}], "energy_above_that_mixture_meV_per_atom": 105}, "notes_on_the_results": {"notes": ["DFT reaches this structure both by itself and after a learned potential has taken the relaxation's first steps. No distortion of lower symmetry was looked for, except any that an order of spins or orbitals brings, so the crystal may be unstable against one.", "Through its 5 Cl, Ag shares edges with 1 Ag and 1 Th, and a corner with 1 Th. Through its 6 Cl, Th shares edges with 2 Ag, and corners with 2 Ag. That count leaves out Rb.", "Spin–orbit coupling changes the gap by at most a third, and on average narrows the direct gaps by under a third of the least one, so the bands are taken not to be inverted by it.", "In r²SCAN+rVV10, a gap as narrow as this crystal's is often half the real one, or less."]}, "run_times": {"relaxation_and_ground_state": ["The learned potential PET-MAD, first guess at the structure, which DFT may not use (12 atoms): 9 s on 4 vCPUs (AMD EPYC).", "Our DFT code, r²SCAN+rVV10 single point, 25 runs: from 8 s (12 atoms, 96 k-points, light settings) to 2.3 min (24 atoms, 160 k-points, spin-polarised) on 16 vCPUs, summing to 16 min.", "Our DFT code, r²SCAN+rVV10 relaxation, 5 runs: from 13 s (12 atoms, 54 k-points, 2 steps) to 2.2 min (24 atoms, 30 k-points, spin-polarised, 7 steps) on 16 vCPUs, summing to 4.6 min.", "Our DFT code, r²SCAN+rVV10 single point with band energies, 4 runs (24 atoms, spin-polarised): from 46 s (3×3×3 k-mesh, bands at 13 k-points) to 6.2 min (160 k-points, bands at 104 k-points) on 16 vCPUs (Intel Xeon), summing to 13 min.", "Our DFT code, r²SCAN+rVV10+SOC single point with band energies, 2 runs (24 atoms, 3×3×3 k-mesh): 1.7 min (bands at 13 k-points) and 2.5 min (with a search for the band edges over many further k-points) on 16 vCPUs.", "Together these used 9.9 vCPU-hours."]}}